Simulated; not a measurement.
{"formula": "FeNi3", "space_group": "I4/mmm", "property": "barrier to an atom's migration", "of": {"atom": "Ni", "mechanism": "vacancy", "path": "the easiest"}, "method": {"name": "r²SCAN in a supercell, on paths from nudged elastic bands in the learned potential PET-OMat", "program": "The DFT code, with UPET 0.3.1 and ASE 3.30 for the paths", "known_error": ""}, "notes": ["The barrier is the least energy, above the lowest form of one isolated vacancy, at which the hops that were found join into an endless path. The energy to make the vacancy, its binding to other defects, and zero-point motion are left out.", "The supercell has 64 atoms and repeats every 9.9 Å, with the crystal's lattice held. The vacancy is neutral, since the crystal is a metal.", "The potential's own figures and the size corrections come from structures that the learned potential PET-OMat relaxed and DFT didn't. The potential was trained on PBE.", "Each energy has its own size correction, for the strain between the defect and its periodic copies, which the potential finds in a cell of 256 atoms.", "For such a defect a potential can be much farther from DFT than for a simple ion in a salt. PET-OMat takes no spins as input, and learned mostly from parallel ones.", "An element's sites are numbered in the order in which the structure lists them.", "The search follows a limited number of forms and hops, and can miss a lower path.", "Fixed settings of the search for hops, unless a run says otherwise: BFGS relaxes the defect's forms to 0.015 eV/Å or for 150 steps, whichever comes first. Each hop is first relaxed halfway along, in up to 5 of the roomiest ways past the atoms in between. Only hops that may bear on a barrier, and a few more, get a band, by one of those ways. Another way gets one only if its middle lies below that band's top, so a lower way can be missed. A band starts with 5 to 9 images between its ends, and has springs of 1 eV/Å² and the improved tangent. FIRE moves it to 0.3 eV/Å or for 25 steps, and then, with its top image climbing and looser limits for the others, to 0.04 eV/Å or for 80 steps. A band that passes a resting place is split there. A top image that hasn't settled is then moved on its own, by BFGS. A hop is given up if its ends relax to other places, if over 0.12 eV/Å is left on its top image, or if an atom jumps over 2.2 Å between images. In a larger cell BFGS relaxes each form and saddle to 0.01 eV/Å or for 110 steps, with a saddle kept from moving along its unstable mode, or along its band if none is found. It counts as lost there if its fastest atom's distance to one of its 4 nearest neighbours changes by over 0.3 Å. Any band still running 120 minutes into the search is stopped, and so is any relaxation at 180 minutes.", "Fixed settings of the denser bands in PET-OMat: up to 12 hops that still have no saddle, and may decide the easiest path or the barrier that was asked for, get such bands from two starts, and keep the lower. Those have 7 to 35 images between their ends, whatever number the run has set, and springs of 5 eV/Å². FIRE moves them whole for up to 250 steps, and only then do their top images climb, by BFGS. They are given up 220 minutes into the search, and in this potential the search's other two limits on time are 180 minutes longer than usual.", "Fixed settings of DFT's correction of a hop: it takes up to 10 quasi-Newton steps, which start from the potential's force constants and move no atom over 0.2 Å. They end once the next is predicted to change the energy by under 0.02 eV, or 0.06 after the last that is allowed, and that change is added. A saddle whose first forces reach 0.15 eV/Å (rms) is also tested by a step off it, if any step is left.", "The remaining notes are on the crystal's structure and ground state.", "r²SCAN puts the magnetic metals Cr, Fe and Co too low in energy beside many of their compounds, so one that has been made can seem unstable, most of all where that element is among its competing phases.", "r²SCAN can give a metal moments that are too large, or that the real one lacks, and can choose the wrong order."], "structure": {"cell": {"a": 3.514, "c": 7.02}, "sites": [["Fe", "2a", 0, 0, 0], ["Ni", "2b", 0, 0, 0.5], ["Ni", "4d", 0, 0.5, 0.25]], "relaxed_in": "r²SCAN", "starting_structure": "a calculated one from the Materials Project"}, "values": {"barrier_eV": 1.47, "path_crosses_the_crystal": "in all three directions", "hops_calculated_in_DFT": [{"between": "Ni1 and Ni2", "length_Å": 2.48, "direction": "along ⟨201⟩", "saddle_above_the_lowest_form_eV": 1.47}, {"between": "Ni2 and Ni2", "length_Å": 2.48, "direction": "along ⟨110⟩", "saddle_above_the_lowest_form_eV": 1.58}], "neighbours_of_the_moving_atom": {"at_the_limiting_saddle": "2 Fe at 2.29 Å and 4 Ni at 2.30 to 2.68 Å", "nearest_other_atom_there": "Fe at 2.70 Å", "nearest_Fe_there_had_they_not_moved": "2.16 Å", "nearest_Fe_when_it_is_on_its_lattice_site": "4 at 2.48 Å"}, "size_correction_in_the_barrier_eV": 0.03, "by_the_learned_potential_alone": {"barrier_eV": 1.31, "energies_along_the_limiting_hop_without_size_correction_eV": [0.0, 0.35, 0.98, 1.27, 0.98, 0.5, 0.24], "limiting_hop_bows_by_Å": 0.0}}, "ground_state": {"method": "r²SCAN", "program": "dft", "energy_above_hull_meV_per_atom": 32, "magnetic_order": "ferromagnetic"}, "notes_on_the_results": {"notes": ["As the potential relaxes it, without DFT, the vacancy is lowest at Ni1. It is 0.24 eV higher at Ni2.", "For the lowest vacancy and the other saddle, DFT's energy is that of a structure which the potential relaxed and DFT didn't, since DFT's forces on it were already small. Only hops between Ni's own sites were tried, though in an alloy a path through another element's may be lower.", "The supercell's net moment is 79.8 μB with the vacancy at rest, and 79.8 at the saddle, where the moving Ni has 0.9. Each was started from one pattern of spins, and other states of the spins or orbitals, which weren't searched, could shift the barrier.", "On the potential's vacancy and saddle, r²SCAN found forces of 0.07 eV/Å (rms). Relaxing the saddle in r²SCAN moved atoms by up to 0.05 Å. That took 1 step for the saddle.", "Of 5 candidate hops, the potential has a finished band for 2. Those with no finished band include one from Ni1 to Ni1, of 3.51 Å along a, whose roughly relaxed middle lies at 4.43 eV.", "In the supercell the potential has 1.27 eV for the saddle that limits its own easiest path, and on the same structures, with no atom moved, a second potential, MACE-MPA-0, has 1.39 eV.", "The remaining notes are on the crystal's structure and ground state.", "The crystal lies 32 meV per atom above another structure of this formula, a measured one (COD 9013941) in space group Pm-3m."]}, "run_times": {"this_property": ["The learned potential PET-OMat, relaxations and nudged elastic bands for a vacancy's hops, then single points of the smaller cell in MACE-MPA-0 (63 atoms, at least 2 paths, minima and saddles relaxed again with 255 atoms): 93 s on 16 vCPUs (AMD EPYC).", "The learned potential PET-OMat, finite-difference Hessian to precondition DFT's steps, 3 runs (63 atoms): 39 to 62 s each on 4 vCPUs (AMD EPYC), summing to 2.7 min.", "r²SCAN single point, 4 runs (63 atoms, 75 k-points, spin-polarised): 94 s to 4.9 min each on 16 vCPUs (AMD EPYC), summing to 14 min.", "Together these used 4.3 vCPU-hours."]}}